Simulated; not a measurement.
{"formula": "BaHfF6", "space_group": "Cmme", "property": "point defect", "of": {"defect": "S on F's site", "site": ["F", "8m", 0, 0.0656, 0.1571]}, "method": {"name": "r²SCAN supercell at one k-point, searched from several starting structures in PBEsol, relaxed in VASP, given its energies by single points in our DFT code, corrected for its size, and set against HSE06's band edges", "program": "VASP 6.6.1 for the supercells' structures, with our DFT code for their energies, our DFT code for the band edges and the permittivity, and pydefect 0.10.1 for the correction", "known_error": "Twenty-four acceptors' levels were 0.26 eV from measured ones on average, and mostly too deep; formation energies were 0.5 eV off for Schottky and Frenkel pairs, nearly all in halides, and a like calculation of neutral oxygen vacancies was 0.8 eV off. All those tests but the oxygen vacancies' had VASP's energies for the supercells, and not our DFT code's. The cells weren't relaxed again in our DFT code, which would usually change the energies only slightly. A capture's relaxation and emission peak are more sensitive to that."}, "notes": ["The remaining notes are on the crystal's structure and ground state.", "The gap of a halide in r²SCAN is typically 25 to 35% too narrow, by our tests.", "With spin–orbit coupling a gap in r²SCAN is usually too narrow, so it needn't be nearer the real one than the gap without."], "values": {"host_band_gap_eV": 9.53, "stable_charges": [3, 1, 0, -1], "further_charges_may_be_stable": true, "transition_levels": [{"charges": "+3/+1", "above_valence_band_eV": 3.5, "below_conduction_band_eV": 6.02}, {"charges": "+1/0", "above_valence_band_eV": 4.12, "below_conduction_band_eV": 5.41}, {"charges": "0/-1", "above_valence_band_eV": 4.54, "below_conduction_band_eV": 4.99}], "formation_energy_with_fermi_level_at_valence_band_top_eV": {"+3": null, "+2": -4.83, "+1": null, "0": 2.63, "-1": 7.17}, "formation_energy_with_fermi_level_in_mid_gap_eV": 2.41, "growth_for_these_energies": {"favours_the_defect": "most", "chemical_potentials_from_elements_at_0_K_eV": {"S": 0.0, "F": -3.72}, "in_equilibrium_with": ["elemental S", "solid HfF₄ (structure by analogy)", "solid HfS₃ from the Materials Project"]}, "unpaired_electrons": {"+3": null, "+1": null, "0": 1, "-1": 0}, "capture_of_a_carrier": {"charge_before": 0, "captures": "electron", "zero_phonon_line_eV": 4.99, "relaxation_energy_eV": 1.65, "mean_phonon_energy_meV": 39, "huang_rhys_factor": null, "classical_barrier_to_nonradiative_capture_eV": null, "emission_peak_if_radiative_eV": 3.34, "emission_width_at_300_K_eV": 0.75}}, "structure": {"cell": {"a": 7.578, "b": 11.487, "c": 5.459}, "sites": [["Ba", "4g", 0, 0.25, 0.4375], ["Hf", "4a", 0.25, 0, 0], ["F", "8m", 0, 0.0656, 0.1571], ["F", "16o", 0.1922, 0.1259, 0.7525]], "relaxed_in": "r²SCAN", "starting_structure": "a calculated one from the Materials Project"}, "ground_state": {"method": "r²SCAN", "program": "our DFT code", "energy_above_hull_meV_per_atom": 9, "magnetic_order": "none"}, "notes_on_the_results": {"notes": ["Charges from +3 to −1 were calculated, in a supercell of 96 atoms whose images lie 10.9 Å apart. There, at one mean-value k-point, away from Γ, VASP relaxed 18 defect structures with PBEsol, and then, with r²SCAN, the best at each charge that the defect held. A relaxation stops, often at its first step in the second functional, once it is predicted to gain under 4 meV more in the first or 8 meV in the second, and that gain is counted. One that runs out of steps may have up to 50 meV left. The size correction (after Kumagai and Oba) uses a static permittivity of 8.2 to 13.3 by axis. Of two sites it is on the one that is lowest at a charge of −1, by 0.09 eV in PBEsol. Its other charges were started only there, and on another site its levels may differ.", "Aligned by the mean electrostatic potential, HSE06's valence-band top lies 1.04 eV below r²SCAN's, and its conduction-band bottom 0.51 eV above r²SCAN's, whose gap is 7.98 eV with the supercell's settings. These values leave out spin–orbit coupling, which narrows the ground state's gap by 0.13 eV. Unless it is said below, a deep level stays put while those edges move, so its depth changes by that edge's shift.", "The formation energies and levels are from single points in our DFT code with r²SCAN, at the same k-point, on the structures that VASP relaxed: the perfect cell's and the defect's at charges of +3, +2, +1, 0 and −1. The elements' energies are our DFT code's too, as the chemical potentials are. The structures, the spins, the orbitals that decide which states count and the relaxation that follows a capture are VASP's. So are r²SCAN's own gap and band edges above, and the energy by which the perfect crystal traps a carrier, which therefore compares only roughly with the energies here.", "The level (+3/+1) takes more than one electron at once (negative U), and there the charge +2 lies 0.16 eV higher.", "At a charge of −1, it has 2 Hf at 2.52 Å, 5 F at 2.70 to 2.89 Å and 2 Ba at 2.91 to 3.23 Å, where F had 2 Hf at 2.21 Å, 5 F at 2.28 to 2.68 Å and 1 Ba at 2.61 Å, and lies 0.9 Å off the site, and 2 F atoms have moved 0.7 Å away from the defect's site. At a charge of 0, with one unpaired electron and 73% of the atoms' spin on one S, it has 7 F at 2.57 to 3.07 Å, 2 Hf at 2.58 to 2.75 Å and 1 Ba at 2.99 Å, where F had 2 Hf at 2.21 Å, 5 F at 2.28 to 2.68 Å and 1 Ba at 2.61 Å, and lies 1.1 Å off the site, and one F atom has moved 0.7 Å away from the defect's site. At a charge of +1, it has 3 F at 1.97 to 2.83 Å, where F had 2 Hf at 2.21 Å, 5 F at 2.28 to 2.68 Å and 1 Ba at 2.61 Å (of which 1 Ba is now 3.00 Å away, 2 Hf are now 2.50 to 3.11 Å away and 2 F are now 2.78 to 3.04 Å away), and lies 1.1 Å off the site, and one F atom has moved 1.0 Å away from the defect's site. At a charge of +3, it has 4 F at 1.85 to 1.96 Å, where F had 2 Hf at 2.21 Å, 5 F at 2.28 to 2.68 Å and 1 Ba at 2.61 Å (of which 1 Ba is now 3.26 Å away, 2 Hf are now 3.49 Å away and 3 F are now 2.88 to 3.02 Å away), and lies 2.0 Å off the site, and one F atom has moved 1.0 Å towards the defect's site.", "At a charge of 0 the defect can capture an electron from the conduction-band bottom, which frees 4.99 eV. The atoms then move, by 4.2 amu^½ Å in mass-weighted distance, and give 1.65 eV to phonons, so the emission peaks at 3.34 eV. Of that relaxation, 0.55 eV is the correction for the cell's size, mostly for the ions' polarisation beyond it. The motion and its forces are only those within the cell. By the forces that set off that motion, the phonons' mean energy is 39 meV. That makes the band 0.60 eV wide at half its height in the cold, and 0.75 eV at 300 K. The classical barrier to capture and the Huang–Rhys factor are too sensitive to the small forces that were left on the initial structure to be given. Any error in HSE06's gap passes into these energies. Stiff modes rule the phonons' mean energy, so a Huang–Rhys factor made from it would be a lower bound. The electron is taken from its band's edge, though by this method it first traps itself in this crystal, by 1.53 eV, which would lower the zero-phonon line by as much. In our tests in GaN, this method's emission peaks were 0.15 to 0.9 eV too low.", "F₂ is taken as no richer than at 1000 K and 1 bar, and all else is at 0 K. With the Fermi level near enough to the valence-band top, or less than 2.36 eV below the conduction-band bottom, its energy is below zero, so it would form until it had pushed the Fermi level back.", "The size correction reaches 1.8 eV, so the energy at a charge of +3 is less sure. No charge more positive than +3 was calculated, though it may reach one, so a level may be missing, and the formation energy too high. At a charge of +3 it has moved so far that it is really an interstitial beside a vacancy. Only the nearest neighbours are listed, so longer bonds may be left out. HSE06 often makes so wide a gap too narrow, by a few tenths of an eV or, in the widest, by over 2 eV, so levels may lie further from one edge or both than is given, and one just inside the true gap may be missed. The edges' error also passes into the formation energies of charged states, and of those with a shallow or localised carrier.", "With two or more holes, this defect may have a lower structure than the search found, since the atoms around it can then bond or move in more ways than were tried. So the values that this is likeliest to change aren't given, and the others are for the structures that were found.", "The remaining notes are on the crystal's structure and ground state.", "The crystal lies 9 meV per atom above another structure of this formula, one built by analogy with a form of BaZrF₆, in space group P2_1/c."]}, "run_times": {"this_property": ["Our DFT code, r²SCAN single point (16 atoms, 48 k-points): 10 s on 4 vCPUs (AMD EPYC).", "Our DFT code, HSE06 single point with band energies (16 atoms, 36 k-points, bands at 4 k-points): 68 s on 16 vCPUs (AMD EPYC).", "Our DFT code, r²SCAN single point with band energies (16 atoms, 90 k-points, bands at 4 k-points): 14 s on 4 vCPUs (AMD EPYC).", "Our DFT code, r²SCAN DFPT Γ-point phonons, permittivity and Born charges with their ground state (16 atoms, 48 k-points, further k-points of its own for the field's response): 31 s on 16 vCPUs (AMD EPYC).", "pydefect, finite-size charge corrections, 21 runs: 2 to 3 s each on 4 vCPUs, summing to 47 s.", "Our DFT code, r²SCAN single point, 6 runs (96 atoms, 1 k-point): from 49 s to 1.7 min (charged cell) on 4 vCPUs (Intel Xeon), summing to 7.2 min.", "Its runs, timed or not, include those on the perfect crystal, and any on an element, but not those behind its hull of competing phases."]}}